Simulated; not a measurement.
{"reaction": "[WEt5]2 → 2 WEt5", "what": "Splitting the dimer of pentaethyltungsten, in the gas", "ligands": {"Et": "ethyl"}, "about": "Each species is calculated as one uncharged molecule in vacuum, in its lowest form found, whatever its form in a real solid, liquid or vapour. Molecules are chosen to fill series, and some have never been made.", "series": ["Splitting the dimer of MEt5, in the gas", "Splitting the dimer of WZ5, in the gas"], "method": {"program": "The DFT code, in Gaussian basis sets, with all electrons and scalar relativity (X2C).", "structures": "Shapes, conformers and spins were searched with the learned potential OrbMol-v2. The lowest few of each spin were then relaxed in PBE0-D3(BJ), which also gave the harmonic vibrations. That used x2c-TZVPPall on C and H, and the energies' basis on other atoms.", "energies": "Single points on those structures, each with a search for lower electronic states, in x2c-TZVPPall (quadruple zeta from K on) with added diffuse functions, and with no counterpoise correction. Open shells are unrestricted, and so is a singlet where that lowers it. Each species has the spin that is lowest in ωB97M-V, which is the main method. ωB97M(2) is a double hybrid. Its second-order term can fail badly for a partly filled d shell, above all in the first row.", "thermal_terms": "An ideal gas at 1 bar, of rigid rotors with PBE0-D3(BJ)'s unscaled harmonic vibrations. The entropy of modes under about 100 cm⁻¹ is damped by Grimme's formula. Only one conformer counts, so entropies and free energies of floppy molecules are rough. All the methods share these terms, and the spin–orbit shift.", "charges_and_bond_orders": "Intrinsic charges and spin populations come from the DFT code's own form of intrinsic atomic orbitals, and bond orders are Wiberg–Mayer indices in similar orbitals.", "spin_orbit_coupling": "Its shift is that of self-consistent two-component PBE0, in a triple-zeta basis with spin–orbit core potentials on heavy atoms. A light degenerate radical has its first-order lowering instead, and a free F, Cl or Br atom has its hydride's shift plus that lowering (an atom's from the DFT code's built-in PBE atom)."}, "check_against_measurements": "This reaction counts as unchecked, as the check had too few cases like it. On 20 measured enthalpies of splitting dimers (halides of Li, Na, K, Al, Ga, In, Sn and Fe, and Al2Me6), ωB97M-V is off by a mean of 5 kJ/mol (3.1%), and passes the marks that were set beforehand.", "check_of_the_search": "Of 139 random reactions that were searched again, with 2.5 times the effort and other random starts, 0 of 263 species and 2 of 32 saddles came out over 4 kJ/mol lower. The largest fall in a barrier was 41 kJ/mol (13%). The reaction enthalpies moved by a mean of 0.1 kJ/mol (0.04%). That leaves out 1 whose repeat hadn't ended.", "doubts": ["Some of these results are doubtful; see the notes after them."], "products_less_reactants": {"enthalpy_at_298_K_kJ_per_mol": {"ωB97M-V": 26.9, "PBE0-D3(BJ)": 25.7, "r²SCAN-D4": 20.5, "ωB97M(2)": 25.7}, "agreement": "The 4 values agree on its sign. They span 6 kJ/mol, or 24% of ωB97M-V's.", "its_parts_kJ_per_mol": {"ωB97M-V electronic energy": 36.8, "spin–orbit shift": 0.1, "PBE0-D3(BJ) zero-point energy": -11.1, "heating to 298 K": 1.1}, "PBE0-D3(BJ)_entropy_at_298_K_J_per_mol_K": 249, "ωB97M-V_Gibbs_energy_at_1_bar_kJ_per_mol": {"298 K": -47, "500 K": -99, "700 K": -149}, "D3(BJ)_dispersion's_part_of_PBE0's_value_kJ_per_mol": 41.5}, "repeat_with_ωB97M-V's_structures": {"reaction": {"enthalpy_at_298_K_kJ_per_mol": {"ωB97M-V": 31.1, "PBE0-D3(BJ)": 29.4, "r²SCAN-D4": 24.6, "ωB97M(2)": 30.0}, "change_from_the_first_kJ_per_mol": {"ωB97M-V electronic energy": 0.3, "zero-point energy": 4.0}}}, "ceilings_on_the_rate": {"method": "A rough ceiling, as no path was searched: the equilibrium constant, times the rate at which the two products would rejoin if every collision of hard spheres 5 Å across did so, and at most kT/h. A barrier to rejoining, a change of spin or the need to line up makes the real rate lower, perhaps by powers of ten. It's the forward rate alone, in the high-pressure limit, so a small molecule at a reactor's pressure can be far slower, and a surface far faster. The rates aren't checked against measurements, and an error of 10 kJ/mol changes one 8-fold at 300 °C. The methods share their entropies, whose error can be tenfold too, and isn't in the spread.", "200 °C": "In every method it's at the cap that kT/h sets, 10^13.0 per s, so the energies don't limit it.", "300 °C": "In every method it's at the cap that kT/h sets, 10^13.1 per s, so the energies don't limit it.", "400 °C": "In every method it's at the cap that kT/h sets, 10^13.1 per s, so the energies don't limit it."}, "species": [{"species": "[WEt5]2", "name": "pentaethyltungsten dimer", "formula": "C20H50W2", "spin": "singlet", "⟨S²⟩_in_ωB97M-V": 1.012, "spins_tried": ["singlet", "triplet"], "electronic_energies_of_other_low_spins_over_this_one_kJ_per_mol": {"triplet": {"ωB97M-V": 6.2, "PBE0-D3(BJ)": 2.4, "r²SCAN-D4": 5.0, "ωB97M(2)": 5.3}}, "starts_relaxed": {"by the learned potential": 194, "by DFT, until clearly higher": 7}, "in_PBE0-D3(BJ)": {"bonds_to_the_centre": [{"ligand": "Et", "count": 6, "distances_Å": {"W–C": 2.15}, "bond_order": 0.87, "relaxed_force_constant_N_per_m": 203, "ligand's_intrinsic_charge_e": -0.24}, {"ligand": "Et", "count": 2, "distances_Å": {"W–C": 2.121}, "bond_order": 0.89, "relaxed_force_constant_N_per_m": 213, "ligand's_intrinsic_charge_e": -0.26}, {"ligand": "Et", "count": 2, "distances_Å": {"W–C": 2.101}, "bond_order": 0.92, "relaxed_force_constant_N_per_m": 215, "ligand's_intrinsic_charge_e": -0.26}], "angles_degrees": {"C–W–C": [78, 79, 81, 89, 96, 112, 119, 123, 129, 141]}, "distance_between_the_centres_Å": 5.399, "bond_order_between_the_centres": 0.0, "centre's_charge_e": {"intrinsic": 1.23, "Bader": 1.87}, "centre's_intrinsic_spin_population": 1.05, "dipole_moment_D": 0.19, "highest_filled_level_eV": -4.95, "orbital_gap_eV": 3.69, "zero_point_energy_kJ_per_mol": 1706.2, "entropy_at_298_K_J_per_mol_K": 910, "strongest_harmonic_infrared_bands_[cm⁻¹,km/mol]": [[3028, 274], [3038, 138], [3083, 153], [3088, 121], [3119, 139]], "atoms_Å": "W 0.000 0.000 0.000; C -2.663 1.417 0.886; C -1.328 0.922 1.417; H -2.537 2.211 0.148; H -3.295 1.815 1.687; H -3.230 0.615 0.408; H -1.505 0.194 2.216; H -0.779 1.760 1.864; C -1.036 -2.967 -0.252; C -1.298 -1.649 0.475; H -1.299 -2.913 -1.310; H 0.014 -3.270 -0.200; H -1.619 -3.784 0.183; H -1.177 -1.815 1.555; H -2.349 -1.367 0.352; C 1.392 1.948 -1.005; C -0.084 2.016 -0.723; H 1.641 2.029 -2.063; H 1.983 2.657 -0.426; H 1.828 0.950 -0.715; H -0.341 2.787 0.002; H -0.685 2.153 -1.621; C -1.763 -0.376 -2.526; C -0.315 -0.415 -2.056; H -2.206 0.609 -2.359; H -1.847 -0.587 -3.597; H -2.383 -1.103 -2.000; H 0.287 0.250 -2.687; H 0.097 -1.427 -2.185; C 3.166 -0.464 0.726; C 1.702 -0.798 0.939; H 3.476 -0.673 -0.301; H 3.365 0.591 0.925; H 3.816 -1.046 1.384; H 1.409 -0.597 1.986; H 1.529 -1.877 0.796; W 0.780 3.202 4.276; C 3.180 3.370 2.252; C 2.082 2.442 2.743; H 2.774 4.264 1.778; H 3.828 2.878 1.518; H 3.826 3.700 3.069; H 2.533 1.520 3.128; H 1.441 2.155 1.900; C 2.379 2.783 6.961; C 2.461 2.552 5.453; H 2.457 3.840 7.221; H 1.440 2.418 7.388; H 3.185 2.263 7.487; H 2.547 1.472 5.268; H 3.394 2.976 5.069; C -1.137 4.413 3.011; C 0.316 4.489 2.626; H -1.558 5.368 3.325; H -1.769 3.957 2.250; H -1.297 3.755 3.911; H 0.509 4.098 1.629; H 0.726 5.495 2.704; C 2.170 5.822 5.191; C 0.855 5.061 5.295; H 2.411 6.053 4.151; H 2.131 6.774 5.729; H 3.006 5.251 5.597; H 0.034 5.715 4.978; H 0.655 4.793 6.344; C -2.060 1.707 4.957; C -0.544 1.725 4.970; H -2.472 2.534 5.540; H -2.448 1.791 3.941; H -2.460 0.782 5.382; H -0.142 0.874 4.391; H -0.166 1.576 5.995"}}, {"species": "WEt5", "name": "pentaethyltungsten", "formula": "C10H25W", "spin": "doublet", "⟨S²⟩_in_ωB97M-V": 0.757, "starts_relaxed": {"by the learned potential": 40, "by DFT, until clearly higher": 3}, "in_PBE0-D3(BJ)": {"bonds_to_the_centre": [{"ligand": "Et", "count": 1, "distances_Å": {"W–C": 2.153}, "bond_order": 0.85, "relaxed_force_constant_N_per_m": 209, "ligand's_intrinsic_charge_e": -0.18}, {"ligand": "Et", "count": 4, "distances_Å": {"W–C": 2.123}, "bond_order": 0.89, "relaxed_force_constant_N_per_m": 204, "ligand's_intrinsic_charge_e": -0.25}], "angles_degrees": {"C–W–C": [78, 86, 87, 103, 109, 110, 124, 132, 141]}, "centre's_charge_e": {"intrinsic": 1.25, "Bader": 1.89}, "centre's_intrinsic_spin_population": 1.07, "dipole_moment_D": 1.43, "highest_filled_level_eV": -4.95, "orbital_gap_eV": 3.78, "zero_point_energy_kJ_per_mol": 847.6, "entropy_at_298_K_J_per_mol_K": 580, "strongest_harmonic_infrared_bands_[cm⁻¹,km/mol]": [[2942, 54], [3031, 180], [3079, 58], [3096, 57], [3116, 65]], "atoms_Å": "W 0.000 0.000 0.000; C 2.451 -0.513 -0.771; C 1.902 -0.807 0.606; H 1.708 0.027 -1.415; H 3.311 0.158 -0.761; H 2.696 -1.410 -1.339; H 2.420 -0.255 1.387; H 1.926 -1.868 0.845; C -0.678 -2.809 1.350; C -0.394 -2.086 0.048; H -0.889 -3.872 1.194; H 0.181 -2.748 2.024; H -1.533 -2.381 1.876; H 0.394 -2.617 -0.502; H -1.291 -2.096 -0.598; C 0.673 1.482 2.746; C 0.757 1.559 1.232; H 1.101 2.367 3.227; H -0.358 1.391 3.090; H 1.222 0.615 3.123; H 1.787 1.791 0.932; H 0.128 2.389 0.863; C -3.104 -0.338 0.448; C -1.835 0.271 1.037; H -3.076 -1.429 0.454; H -3.264 -0.027 -0.589; H -3.994 -0.035 1.009; H -1.977 1.354 1.159; H -1.676 -0.110 2.054; C -0.362 -0.170 -3.121; C -0.415 0.776 -1.928; H -0.747 0.301 -4.029; H -0.953 -1.072 -2.947; H 0.661 -0.491 -3.331; H 0.181 1.676 -2.121; H -1.448 1.126 -1.772"}}], "notes_on_the_results": {"doubts": ["In ωB97M-V, [WEt5]2 is a mixture of spins (⟨S²⟩ is 1.01, against 0.00 for a pure singlet), and its energy isn't corrected for that.", "In ωB97M-V the triplet of [WEt5]2 is only 6 kJ/mol higher, which is too little to be sure of its spin."], "remarks": ["The lowest dimer found is a loose pair, with no bonded bridge."]}, "run_times": ["search over shapes, conformers and spins, with the learned potential OrbMol-v2, 2 runs (36 to 72 atoms): 283 to 5,532 s each on 4 vCPUs (Intel Xeon).", "PBE0-D3(BJ) relaxations and vibrations, in the DFT code (72 atoms): 1,165 s on one H200.", "single points in four functionals, with PBE0's charges and bond orders, in the DFT code, 2 runs (72 atoms): 116 to 123 s each on one H200.", "PBE0-D3(BJ) relaxations and vibrations, in the DFT code (36 atoms): 1,091 s on 16 vCPUs (AMD EPYC).", "single points in four functionals, with PBE0's charges and bond orders, in the DFT code, 2 runs (36 atoms): 479 to 572 s each on 16 vCPUs (AMD EPYC, Intel Xeon).", "PBE0 single points without and with spin–orbit coupling, in the DFT code (72 atoms): 970 s on 32 vCPUs (AMD EPYC).", "PBE0 single points without and with spin–orbit coupling, in the DFT code (36 atoms): 212 s on 16 vCPUs (AMD EPYC).", "ωB97M-V relaxation and vibrations, in the DFT code, with no result as it passed its time limit: 28,804 s on 32 vCPUs (AMD EPYC).", "ωB97M-V relaxation and vibrations, in the DFT code (72 atoms): 2,588 s on 60 vCPUs (AMD EPYC).", "single points in four functionals, with PBE0's charges and bond orders, in the DFT code (72 atoms): 121 s on one H100.", "ωB97M-V relaxation and vibrations, in the DFT code (36 atoms): 1,039 s on 32 vCPUs (Intel Xeon)."]}